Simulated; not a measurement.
{"formula": "Hf4TiN4", "space_group": "I4/m", "property": "magnetic ground state among collinear orders", "method": {"name": "r²SCAN", "program": "dft", "known_error": "On metals with no moment on V to Ni or in an f shell in our tests, it told rightly whether a magnet has a net moment or is an antiferromagnet in 4 of 7, gave moments to 7 of 18 that have no magnetic order, and made weak magnets' moments several times too large. Its competing phases and elements may have used one too. Put on one zero, their energies agreed within 0.13 meV per atom in nine of ten, but about one magnetic run in fifty ended in another state."}, "notes": ["The moments are spins alone, and a site's is that within a sphere whose radius is about 0.4 of its atom's shortest bond.", "The values with spin–orbit coupling rest on a further run, with no atom moved and the spins started along c. All the others leave it out."], "caution": "Some of these results are doubtful; see the notes after them.", "structure": {"cell": {"a": 7.014, "c": 4.55}, "sites": [["Hf", "8h", 0.1961, 0.3943, 0], ["Ti", "2a", 0, 0, 0], ["N", "8h", 0.0979, 0.7018, 0]], "relaxed_in": "r²SCAN", "starting_structure": "a calculated one from the Alexandria database"}, "values": {"magnetic_order": "ferromagnetic", "kind_of_order_is_decided_in_this_method": false, "net_moment_μB_per_formula_unit": 0.35, "magnetisation_T": 0.036, "site_moments_μB": {"Ti": 0.17}, "spin_polarisation_at_fermi_level_percent": -21, "with_spin_orbit": {"sizes_of_spin_moments_μB": {"Ti": 0.2}, "net_spin_moment_μB_per_formula_unit": 0.47}, "without_it_on_the_same_k_points": {"sizes_of_spin_moments_μB": {"Ti": 0.2}, "net_spin_moment_μB_per_formula_unit": 0.46}, "list_of_orders": [{"order": "parallel spins (0.3 μB on Ti)", "energy_meV_per_magnetic_atom": 0}, {"order": "spins opposed in all of the Ti–Ti pairs at 5.46 Å (0.3 μB on Ti)", "energy_meV_per_magnetic_atom": 2.5}, {"order": "spins opposed in half of the Ti–Ti pairs at 5.46 Å", "energy_meV_per_magnetic_atom": 8.6}, {"order": "no moments", "energy_meV_per_magnetic_atom": 15.3}]}, "ground_state": {"method": "r²SCAN", "program": "dft", "energy_above_hull_meV_per_atom": 53}, "notes_on_the_results": {"notes": ["By their coarse meshes of k-points, the list's energies can be several meV off.", "The polarisation is averaged over about 0.1 eV, and is negative since it favours the minority spin.", "The magnetic order is undecided, since the lowest states are too close to rank with confidence. One of them has opposed spins and no net moment, and the values are for another. DFT often gives a metal weak moments that the real one lacks, so this one's may not be real.", "No state is clearly lower than this one, of those found from ten collinear starts. The list's distances and energies, per Ti, are from rougher runs with fewer k-points, on the structure relaxed from parallel spins. With the two compared states relaxed and with the full k-points, the best other state lies 0.1 meV per Ti lower. That is so slight that parallel spins are shown by convention."]}}